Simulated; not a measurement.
{"material": "amorphous SiO₂/largely crystalline HfO₂ with an oxide layer of 75% In and 25% Ta", "family": "dipole layers between amorphous silica and largely crystalline hafnia", "design": {"dopant": "Ta", "codopant": "In", "share": 75}, "added_cations_1e14_per_cm2": {"In": 5.44, "Ta": 1.81}, "method": "Learned potentials made this structure. NEP89 quenched the two films, and PET-MAD relaxed them, and then, with every mass set to 25 u, melted the middle of the stack at 5000 K, held it at 3200 K for 4.5 ps, cooled it to 1400 K in 9 ps and then to 100 K, and relaxed it. r²SCAN at 500 eV (PAW, Γ point, dipole correction) then relaxed it for up to 12 steps, towards 0.12 eV/Å. Atoms tagged 0 stayed where the potentials put them, and those tagged 2 moved as one body. The undoped stacks' and crystalline oxides' values were calculated beforehand in the DFT code, with the same PAW files. A threshold shift is the vacuum step of a blank, which is the same stack with a layer of HfO₂, less this stack's.", "check_against_measurements": "This method missed its check: for six elements, differences between mean shifts were 0.32 V off, where 0.25 was allowed and predicting no change gives 0.44. That supports a large change's direction, and not its size. The other quantities are unchecked. No measured shift was compared for In.", "limits": "There is no silicon channel, gate metal or fixed charge, and the layer was put at the interface by hand. The potentials have no explicit long-range electrostatics. PET-MAD's energies favour large dipoles more than r²SCAN's do, so it probably exaggerates differences between layers. The slab's free faces can set its gap. The melt's height is fixed by an assumed volume for each oxide, which the added thickness mostly repeats.", "note": "This is one small glass. Its step scatters from glass to glass by 0.6 to 1.2 V, depending on the layer, so only the mean of many is a prediction. A state's shares are as the DFT code divides it among the atoms, and another division would give other shares.", "zero_of_the_shifts": "The blank only adds HfO₂ to HfO₂, which should shift nothing, yet its vacuum step lies 0.26 ± 0.05 V from that of the stack with no layer, for an unknown cause. So the zero of these shifts is unsure by about that much, and those from the blank were mostly more negative than the measured ones. This layer's mean shift is negative from the blank and positive from the stack with no layer, so the calculation doesn't show which way it moves a threshold.", "threshold_shift_of_all_cells_V": {"mean": -0.159, "standard_error": 0.066, "cells": 127, "mean_from_the_stack_with_no_layer": 0.106}, "r2SCAN": {"vacuum_step_hafnia_less_silica_eV": 0.936, "slab_gap_eV": 1.217, "highest_filled_state_shares": {"O": 0.95, "Si": 0.0, "Hf": 0.05, "In": 0.0, "Ta": 0.0}, "lowest_empty_state_shares": {"O": 0.51, "Si": 0.05, "Hf": 0.0, "In": 0.44, "Ta": 0.0}, "threshold_shift_V": -1.852, "largest_force_left_eV_per_angstrom": 0.089, "dopants": {"In": {"effective_coordination_number": 4.08, "oxygen_bond_angstrom": 2.081, "share_of_its_oxygens_on_Si": 0.45, "share_of_its_oxygens_on_Hf": 0.4}, "Ta": {"effective_coordination_number": 4.33, "oxygen_bond_angstrom": 1.892, "share_of_its_oxygens_on_Si": 0.33, "share_of_its_oxygens_on_Hf": 0.44}}, "Si_O_Si_bridges": 42, "oxygens_on_one_Si": 12, "O_O_bonds": 0}, "structure_from_the_learned_potentials": {"cell_angstrom": [10.5, 10.5, 30.0], "elements": "O O O O O O O O O O Si O O Si O Si O Si Si Si O O Si O Si Si O O O O O O O O O Si Si Si Si O O O O Si Si Si Si O O O O O O Si O Si Si Si O Si Si O O O Si O O O O O O O O O Hf O O Hf O O O O Hf Hf O Hf Hf O O O O O O O Hf Hf Hf O O O Hf O O O O Hf O O O O O Hf Hf O O O O Hf O O O Hf Hf O O Hf Hf O O O Hf O Hf O O Hf Hf O Hf O Hf O O O O O O O In O O In In O O O In Ta O Ta In O O O O In", "tags": "1111110101100110011011001100011111101000000011001010110101000101010000002122121222221111211211111221122111122212122222112121221122222111112122111111111111111111111111", "positions_angstrom": [[0.688, 4.713, 13.739], [1.561, 7.136, 14.971], [9.46, 10.276, 11.243], [1.292, 0.472, 10.315], [10.162, 4.918, 11.198], [9.088, 3.364, 13.232], [4.453, 9.65, 7.096], [9.461, 8.882, 13.481], [8.537, 1.467, 6.647], [8.488, 6.952, 11.11], [2.661, 8.267, 15.492], [7.376, 3.233, 5.334], [0.946, 4.693, 7.336], [3.951, 2.363, 12.675], [5.736, 10.407, 10.788], [6.876, 3.673, 9.257], [5.668, 2.308, 6.859], [5.821, 10.335, 12.398], [1.684, 1.981, 10.681], [7.638, 4.477, 6.375], [7.611, 4.592, 10.349], [6.949, 2.122, 9.779], [7.037, 1.801, 6.119], [3.736, 7.984, 9.155], [9.113, 2.338, 14.55], [10.346, 10.295, 9.904], [4.227, 7.091, 6.748], [0.634, 2.072, 6.927], [2.06, 8.692, 7.229], [4.282, 7.989, 15.27], [2.94, 2.295, 13.901], [4.759, 6.094, 10.971], [7.364, 10.371, 12.842], [0.718, 2.734, 11.739], [4.366, 6.32, 13.427], [10.15, 5.696, 7.36], [5.144, 7.642, 13.941], [1.544, 3.213, 7.665], [5.978, 0.838, 9.506], [6.539, 0.26, 5.742], [0.088, 8.867, 9.061], [5.784, 6.479, 8.724], [7.687, 3.846, 7.873], [4.573, 2.698, 7.985], [4.055, 5.32, 12.218], [4.328, 6.482, 9.479], [0.469, 8.68, 7.479], [9.09, 5.178, 6.234], [3.089, 5.547, 8.962], [5.279, 3.87, 8.9], [5.056, 1.174, 12.935], [10.352, 9.984, 6.704], [3.176, 2.09, 11.238], [8.994, 10.261, 12.842], [9.738, 0.863, 8.834], [10.451, 3.908, 12.583], [5.798, 6.813, 7.117], [8.854, 5.62, 10.355], [4.536, 1.378, 8.941], [9.944, 0.983, 7.234], [3.575, 8.362, 7.566], [5.155, 8.942, 12.93], [6.461, 5.6, 6.288], [10.035, 2.869, 15.77], [6.073, 9.755, 6.959], [4.668, 3.826, 12.49], [9.519, 5.755, 8.853], [6.605, 8.215, 6.807], [3.15, 3.108, 7.324], [6.627, 10.364, 8.374], [1.504, 2.949, 9.253], [10.481, 7.232, 6.962], [4.642, 1.341, 22.849], [1.791, 4.714, 16.345], [1.14, 8.062, 24.238], [1.137, 9.316, 22.655], [7.883, 9.875, 18.953], [6.389, 5.477, 23.138], [4.542, 0.024, 18.968], [1.142, 6.59, 22.85], [6.388, 4.102, 24.608], [8.136, 9.318, 22.655], [9.889, 5.479, 23.138], [4.642, 2.81, 24.24], [8.057, 7.098, 19.218], [1.495, 4.248, 20.527], [0.271, 1.92, 17.569], [10.154, 5.188, 20.855], [8.139, 6.593, 22.848], [9.115, 6.019, 14.624], [1.151, 0.499, 19.078], [1.143, 4.064, 22.658], [6.166, 7.838, 20.778], [6.516, 10.363, 21.016], [3.285, 3.832, 17.408], [0.892, 9.476, 20.44], [2.956, 1.362, 19.372], [2.891, 1.662, 24.666], [2.889, 4.103, 24.616], [5.23, 0.457, 16.024], [10.012, 6.567, 19.383], [9.885, 1.664, 24.665], [2.892, 6.914, 24.666], [6.718, 5.49, 17.441], [9.93, 6.283, 17.015], [6.12, 6.348, 19.111], [2.496, 1.793, 17.026], [6.389, 9.354, 24.613], [8.14, 1.346, 22.84], [4.64, 6.592, 22.847], [2.888, 0.022, 21.01], [9.887, 0.228, 23.139], [4.895, 3.528, 20.677], [6.388, 6.911, 24.665], [9.89, 6.914, 24.664], [4.646, 9.317, 22.653], [4.637, 4.065, 22.657], [2.889, 0.228, 23.138], [6.013, 5.18, 20.692], [1.682, 3.184, 18.762], [1.139, 1.34, 22.855], [4.617, 9.199, 20.525], [4.641, 8.062, 24.238], [9.607, 0.065, 20.938], [2.89, 9.355, 24.607], [8.14, 2.812, 24.234], [7.913, 1.312, 19.892], [9.377, 2.245, 18.938], [8.14, 4.07, 22.652], [6.394, 1.661, 24.663], [8.139, 8.062, 24.239], [9.888, 4.105, 24.609], [6.392, 0.225, 23.137], [3.038, 5.289, 21.043], [6.91, 1.59, 17.953], [2.855, 7.1, 18.618], [7.972, 8.725, 20.694], [4.074, 5.509, 18.308], [1.14, 2.813, 24.242], [9.909, 7.944, 20.908], [2.89, 5.475, 23.143], [9.885, 9.355, 24.61], [4.384, 2.836, 18.808], [7.567, 8.614, 16.617], [1.379, 5.802, 19.017], [2.751, 8.208, 20.244], [6.533, 2.481, 20.639], [2.325, 9.639, 14.758], [1.591, 5.076, 10.172], [2.48, 5.189, 11.935], [4.933, 7.991, 18.614], [6.001, 9.627, 17.648], [8.419, 7.223, 13.117], [0.333, 8.393, 18.709], [9.544, 0.964, 13.779], [7.548, 2.269, 15.08], [3.104, 0.871, 15.323], [0.486, 5.682, 15.442], [10.19, 0.322, 16.661], [6.182, 2.056, 16.35], [9.368, 9.23, 17.463], [4.845, 3.318, 16.164], [6.676, 7.22, 14.266], [2.515, 8.244, 17.083], [2.946, 2.659, 20.921], [7.813, 6.553, 16.179]]}, "structure_after_r2SCAN": {"cell_angstrom": [10.5, 10.5, 30.0], "elements": "O O O O O O O O O O Si O O Si O Si O Si Si Si O O Si O Si Si O O O O O O O O O Si Si Si Si O O O O Si Si Si Si O O O O O O Si O Si Si Si O Si Si O O O Si O O O O O O O O O Hf O O Hf O O O O Hf Hf O Hf Hf O O O O O O O Hf Hf Hf O O O Hf O O O O Hf O O O O O Hf Hf O O O O Hf O O O Hf Hf O O Hf Hf O O O Hf O Hf O O Hf Hf O Hf O Hf O O O O O O O In O O In In O O O In Ta O Ta In O O O O In", "tags": "1111110101100110011011001100011111101000000011001010110101000101010000002122121222221111211211111221122111122212122222112121221122222111112122111111111111111111111111", "positions_angstrom": [[0.647, 4.732, 13.639], [1.461, 7.192, 14.784], [9.475, 10.284, 11.238], [1.313, 0.469, 10.289], [10.148, 4.892, 11.135], [9.016, 3.368, 13.122], [4.453, 9.65, 7.096], [9.455, 8.89, 13.458], [8.537, 1.467, 6.647], [8.494, 6.975, 11.074], [2.534, 8.313, 15.363], [7.376, 3.233, 5.334], [0.946, 4.693, 7.336], [3.959, 2.391, 12.644], [5.739, 10.395, 10.766], [6.876, 3.673, 9.257], [5.668, 2.308, 6.859], [5.808, 10.348, 12.381], [1.691, 1.978, 10.684], [7.638, 4.477, 6.375], [7.598, 4.607, 10.336], [6.952, 2.12, 9.764], [7.037, 1.801, 6.119], [3.736, 7.984, 9.155], [9.046, 2.389, 14.482], [10.358, 10.298, 9.908], [4.227, 7.091, 6.748], [0.634, 2.072, 6.927], [2.06, 8.692, 7.229], [4.172, 8.049, 15.198], [2.919, 2.3, 13.831], [4.767, 6.096, 10.964], [7.354, 10.342, 12.805], [0.692, 2.712, 11.709], [4.271, 6.36, 13.396], [10.15, 5.696, 7.36], [5.061, 7.678, 13.9], [1.544, 3.213, 7.665], [5.978, 0.838, 9.506], [6.539, 0.26, 5.742], [0.088, 8.867, 9.061], [5.784, 6.479, 8.724], [7.687, 3.846, 7.873], [4.573, 2.698, 7.985], [4.046, 5.322, 12.207], [4.322, 6.479, 9.48], [0.469, 8.68, 7.479], [9.09, 5.178, 6.234], [3.078, 5.557, 8.957], [5.279, 3.87, 8.9], [5.078, 1.215, 12.872], [10.352, 9.984, 6.704], [3.19, 2.131, 11.194], [8.987, 10.274, 12.838], [9.738, 0.863, 8.834], [10.403, 3.893, 12.528], [5.798, 6.813, 7.117], [8.846, 5.629, 10.35], [4.536, 1.378, 8.941], [9.944, 0.983, 7.234], [3.575, 8.362, 7.566], [5.097, 8.979, 12.89], [6.461, 5.6, 6.288], [9.975, 3.001, 15.653], [6.073, 9.755, 6.959], [4.694, 3.846, 12.472], [9.519, 5.755, 8.853], [6.605, 8.215, 6.807], [3.15, 3.108, 7.324], [6.627, 10.364, 8.374], [1.504, 2.949, 9.253], [10.481, 7.232, 6.962], [4.499, 1.418, 22.659], [1.73, 4.832, 16.221], [0.997, 8.139, 24.049], [0.994, 9.393, 22.465], [7.73, 9.976, 18.758], [6.246, 5.554, 22.948], [4.406, 0.061, 18.767], [0.999, 6.668, 22.661], [6.245, 4.18, 24.418], [7.993, 9.395, 22.466], [9.746, 5.556, 22.948], [4.498, 2.887, 24.05], [7.936, 7.191, 19.008], [1.349, 4.309, 20.353], [0.138, 1.986, 17.481], [10.005, 5.257, 20.675], [7.996, 6.67, 22.658], [9.012, 5.997, 14.505], [1.007, 0.583, 18.907], [1.0, 4.142, 22.469], [6.05, 7.91, 20.589], [6.382, 10.442, 20.816], [3.211, 3.888, 17.256], [0.758, 9.545, 20.266], [2.835, 1.413, 19.191], [2.748, 1.74, 24.476], [2.746, 4.181, 24.427], [5.193, 0.54, 15.913], [9.884, 6.642, 19.233], [9.742, 1.741, 24.476], [2.748, 6.991, 24.476], [6.658, 5.416, 17.343], [9.84, 6.331, 16.872], [6.018, 6.394, 18.958], [2.392, 1.827, 16.906], [6.246, 9.431, 24.424], [7.997, 1.423, 22.65], [4.497, 6.67, 22.657], [2.76, 0.086, 20.813], [9.744, 0.305, 22.949], [4.737, 3.617, 20.509], [6.245, 6.989, 24.475], [9.746, 6.991, 24.474], [4.503, 9.394, 22.464], [4.494, 4.142, 22.467], [2.746, 0.305, 22.948], [5.879, 5.26, 20.534], [1.563, 3.272, 18.568], [0.996, 1.418, 22.665], [4.49, 9.262, 20.354], [4.498, 8.139, 24.048], [9.456, 0.129, 20.741], [2.747, 9.432, 24.417], [7.996, 2.889, 24.045], [7.766, 1.413, 19.772], [9.266, 2.347, 18.838], [7.997, 4.147, 22.463], [6.251, 1.738, 24.473], [7.996, 8.14, 24.05], [9.745, 4.183, 24.42], [6.249, 0.302, 22.948], [2.897, 5.353, 20.835], [6.804, 1.754, 17.864], [2.744, 7.121, 18.482], [7.849, 8.81, 20.52], [3.989, 5.541, 18.166], [0.996, 2.891, 24.053], [9.782, 8.015, 20.74], [2.747, 5.553, 22.953], [9.742, 9.432, 24.421], [4.272, 2.866, 18.633], [7.456, 8.614, 16.444], [1.24, 5.878, 18.857], [2.625, 8.267, 20.067], [6.365, 2.562, 20.513], [2.232, 9.691, 14.618], [1.574, 5.063, 10.163], [2.488, 5.143, 11.893], [4.814, 8.02, 18.436], [5.893, 9.645, 17.492], [8.332, 7.279, 13.082], [0.191, 8.487, 18.538], [9.507, 1.007, 13.735], [7.487, 2.31, 14.984], [3.067, 0.875, 15.268], [0.403, 5.735, 15.32], [9.963, 0.448, 16.517], [6.1, 2.17, 16.253], [9.22, 9.31, 17.317], [4.727, 3.388, 15.971], [6.583, 7.224, 14.19], [2.354, 8.263, 16.945], [2.798, 2.721, 20.73], [7.743, 6.538, 16.116]]}, "run_times": ["melt and quench of 2 cells with the learned potential PET-MAD, 64 runs (166 atoms): 2,047 to 6,101 s each on 4 vCPUs (AMD EPYC, Intel Xeon).", "r²SCAN relaxation, 128 runs (166 atoms): 127 to 1,337 s each on 16 vCPUs (AMD EPYC, Intel Xeon).", "HSE06 single point, 4 runs (166 atoms): 655 to 1,292 s each on 16 vCPUs (AMD EPYC, Intel Xeon)."]}